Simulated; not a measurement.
{"title": "On amorphous AlOF, Sn(acac)₂ hands one acac to one Al atom, and leaves with one of the surface's halogen atoms", "sort": "barrier of a ligand exchange", "process": "A model of a step in thermal atomic layer etching. Materials and reagents are varied systematically, so this pair needn't be a known or workable etch.", "equation": "F* + Sn(acac)₂ → acac* + SnF(acac)", "notation": "A star marks what is bound to the surface. Each gas is the one written molecule, though some would condense or form dimers, as those of Al and Ga do strongly. acac is acetylacetonate.", "surface": "amorphous AlOF. The reacting atom is one of the top Al atoms, chosen for its bonds to F. It starts with 4 F and 2 O as neighbours, of which 1 F is terminal. Only paths that hand the ligand to that atom were searched. A deeper search found a form 0.21 eV lower in r²SCAN+rVV10, from which no path was sought.", "series": [{"series": "On fluorides and fluorinated surfaces, Sn(acac)₂ hands one acac to a metal atom, and leaves with one of the surface's halogen atoms", "what_changes": "the surface", "here": "amorphous AlOF"}], "method": {"slab": "The slab is the lowest of 16 melts that were quenched within about 25 ps by the learned potential PET-MAD with D3(BJ). Both its sides were relaxed in r²SCAN+rVV10 before its lowest atoms were held. For this record DFT relaxed all but the 50 held atoms of the slab's 108 (Al₃₆O₃₆F₃₆), in a periodic cell of 11.80 by 11.80 Å at 90° (1.39 nm²) that is 30 Å high.", "dft": "Plane-wave PAW DFT in our DFT code, with a cutoff of 570 eV (around which the plane waves fade out), the Γ point alone, Gaussian smearing of 0.02 eV and a dipole correction. Each gas is one molecule in a box, at the same cutoff. Structures were converged on r²SCAN+rVV10's own forces, to 0.03 eV/Å unless a doubt says otherwise, by our optimiser, in which a learned potential only chooses the next point. Each energy is then a single point with a search for lower electronic states, magnetic ones included. The values in HSE06-D3(BJ), rev-vdW-DF2, RPBE and ωB97M-V are such single points on r²SCAN+rVV10's structures, and not those methods' own minima or saddles. RPBE has no dispersion term, so can put a state that dispersion binds, as it does a large adsorbed molecule, far too high. VASP 6.6.1 repeated r²SCAN+rVV10's single points, with its own PAW datasets and a cutoff of 600 eV.", "search": "Paths were searched with the potential PET-MAD (PET-MAD-S 1.6, learned from r²SCAN without spin), with D3(BJ) added. From 60 choices of reacting atoms it relaxed 205 poses with the bonds half made, tried to climb from 39 of them to saddles, and drove the bonds from 20 other starts, and found 11 paths, repeats included. The choices were of these sorts: Sn goes to a terminal F of the same Al atom; Sn goes to a bridging F of the same Al atom; Sn goes to a terminal F that isn't bonded to that Al atom; Sn goes to a bridging F that isn't bonded to that Al atom. 2 of the lowest paths were then tried in DFT. The record gives one that runs downhill from the gas if there is one, and otherwise the lowest, preferring those without side reactions. Each saddle has a negative curvature in DFT, and was followed down on both sides. A lower path, or another reaction altogether, may exist. Any barrier between the gas and the path's start wasn't searched for in DFT. Where a path's products lie above its saddle, it was ranked mostly by their energy in the potential. The potential also searched for deeper bound states, from about 30 starts in which the ligand had already passed. By the potential, none was deep enough for its rise to the products to exceed the path's largest.", "zero_point_terms": "They are harmonic, from the vibrations of 16 atoms at and around the reacting bonds, with all the others held. None is given for a value whose free molecule isn't wholly among those atoms.", "warnings": "The optimiser's points go through the program's interface for dynamics, which can warn of a trajectory's energy whenever the search jumps to an unrelated structure. A real change of electronic state at a given structure shows against its single point, and is then listed as a doubt."}, "known_errors": ["This sort missed our check against the temperatures at which chlorosilanes begin to exchange Cl for F on fluoride powders, which tests only an order. Over 14 cases, the path's highest point over the free reagent in r²SCAN+rVV10 put 16 of 22 like pairs (73%) in the measured order, where the mark was 75% and chance gives 50%. No other reagent or sort of surface was tested. Si(CH₃)₄, which doesn't react, lay above SiCl₄ on 5 of the 5 fluorides that have both values, where the mark was 5 of 6. No single step's measured barrier was found.", "A search with twice the effort and another seed led DFT to a highest saddle or a product over 0.1 eV lower in 8 of 28 repeated cases (by up to 1.19 eV), and to another sort of outcome in 3. On bare oxides alone, it found a lower one in 4 of 7. A finer k-mesh changed 14 cases' energies by 0.003 eV on average (0.4% of their mean size), and by at most 0.01.", "Molecules and crystals passed our check of the changes between like cases, against measured or tabulated enthalpies, which include the vibrations that these energies lack. r²SCAN+rVV10's mean errors, with their shares of the enthalpies' mean size, were 0.17 eV (5%) for 19 sublimations of halides, 0.10 eV (9%) for 13 gaseous dimers and adducts, 0.31 eV (33%) for 9 gas reactions that each exchange two to four F for Cl (half of it from InF₃ alone) and 0.33 eV (35%) for 4 reactions that form gaseous acetylacetonates. In the first two groups its values mostly lie above the enthalpies. On r²SCAN+rVV10's structures the four shares were 4, 8, 50 and 52% in HSE06-D3(BJ); 11, 10, 39 and 46% in rev-vdW-DF2; 43, 42, 41 and 53% in RPBE; 4, 5, 35 and 24% in ωB97M-V.", "Energies are electronic ones, extrapolated to no smearing, with no zero-point, thermal or entropy terms and no spin–orbit coupling. They hold for this slab and coverage, and the slab's size wasn't varied for this case."], "doubts": ["An amorphous surface has many unlike sites, and this is one site of one small model.", "Some of these results are doubtful; see the notes after them."], "reacting_bonds": {"site_and_mechanism": "Sn goes to a terminal F that isn't bonded to that Al atom", "bonds_to_form": ["O124–Al1", "Sn109–F56"], "bonds_to_break": ["Sn109–O124", "Sn109–O130"]}, "outcome": "Three saddles were found on the path. The step's largest rise is from the path's start to the products apart.", "values": [{"quantity": "barrier, for a part of the step", "definition": "The energy of saddle 3 less that of the path's start. It's the path's largest rise from a minimum to a later saddle. Each method takes its own largest such value, among the sound states that it calculated, so in ωB97M-V it's from the path's start to saddle 2.", "eV": {"HSE06-D3(BJ)": 2.16, "rev-vdW-DF2": 2.09, "RPBE": 2.21, "ωB97M-V": 2.16, "r²SCAN+rVV10 in VASP": 2.14}, "zero_point_term_to_add_eV": {"r²SCAN+rVV10": -0.01}}, {"quantity": "saddle's energy from the gas, for a part of the step", "definition": "The energy of saddle 3 less that of the reactants apart. It's negative where the saddle lies below the gas's level. Each method takes its own largest such value, among the sound states that it calculated, so in ωB97M-V it's from the reactants apart to saddle 2.", "eV": {"r²SCAN+rVV10": 0.21, "HSE06-D3(BJ)": 0.21, "rev-vdW-DF2": 0.47, "RPBE": 2.52, "ωB97M-V": 0.15, "r²SCAN+rVV10 in VASP": 0.2}, "agreement": "The slab's 4 methods with dispersion agree on the sign, and span 0.32 eV, or 152% of r²SCAN+rVV10's value. RPBE, without dispersion, has the same sign as r²SCAN+rVV10."}, {"quantity": "reverse barrier, for a part of the step", "definition": "The energy of saddle 2 less that of intermediate 3. It's the largest such rise on the way back from the path's end.", "eV": {"r²SCAN+rVV10": 0.4, "HSE06-D3(BJ)": 0.35, "rev-vdW-DF2": 0.38, "RPBE": 0.35, "ωB97M-V": 0.41, "r²SCAN+rVV10 in VASP": 0.4}, "agreement": "The slab's 4 methods with dispersion span 0.06 eV, or 15% of r²SCAN+rVV10's value.", "zero_point_term_to_add_eV": {"r²SCAN+rVV10": 0.0}}, {"quantity": "largest rise", "definition": "Each method's own largest rise from one state to a later one, between the reactants and the products, among the states that it calculated. In r²SCAN+rVV10 it's from the path's start to the products apart.", "eV": {"HSE06-D3(BJ)": 3.1, "rev-vdW-DF2": 2.8, "RPBE": 2.67, "ωB97M-V": 3.11, "r²SCAN+rVV10 in VASP": 3.11}}, {"quantity": "adsorption energy", "definition": "The energy of the path's start less that of the reactants apart. It's negative where the gas binds, before it reacts. Only places near the reacting sites were searched.", "eV": {"HSE06-D3(BJ)": -1.95, "rev-vdW-DF2": -1.62, "RPBE": 0.32, "ωB97M-V": -2.01, "r²SCAN+rVV10 in VASP": -1.95}}, {"quantity": "reaction energy", "definition": "The energy of the products apart less that of the reactants apart. It's negative where the step releases energy. The surface after was relaxed from this path's end, and may not be in its lowest form.", "eV": {"r²SCAN+rVV10": 1.15, "HSE06-D3(BJ)": 1.14, "rev-vdW-DF2": 1.18, "RPBE": 1.7, "ωB97M-V": 1.09, "r²SCAN+rVV10 in VASP": 1.16}, "agreement": "The slab's 4 methods with dispersion agree on the sign, and span 0.09 eV, or 8% of r²SCAN+rVV10's value. RPBE, without dispersion, has the same sign as r²SCAN+rVV10."}, {"quantity": "reaction energy before anything leaves", "definition": "The energy of the path's end less that of the reactants apart.", "eV": {"r²SCAN+rVV10": 0.21, "HSE06-D3(BJ)": 0.25, "rev-vdW-DF2": 0.5, "RPBE": 2.67, "ωB97M-V": 0.1, "r²SCAN+rVV10 in VASP": 0.2}, "agreement": "The slab's 4 methods with dispersion agree on the sign, and span 0.40 eV, or 190% of r²SCAN+rVV10's value. RPBE, without dispersion, has the same sign as r²SCAN+rVV10."}, {"quantity": "desorption energy of what leaves", "definition": "The energy of the products apart less that of the path's end. It includes the surface's relaxation afterwards, and no barrier to it was searched for.", "eV": {"r²SCAN+rVV10": 0.94, "HSE06-D3(BJ)": 0.89, "rev-vdW-DF2": 0.68, "RPBE": -0.97, "ωB97M-V": 0.99, "r²SCAN+rVV10 in VASP": 0.96}, "agreement": "The slab's 4 methods with dispersion agree on the sign, and span 0.31 eV, or 33% of r²SCAN+rVV10's value. RPBE, without dispersion, has the opposite sign to r²SCAN+rVV10."}, {"quantity": "reaction energy once the surface has settled", "definition": "The same equation's energy, with the surface after in the lowest form that a separate search found for the ligand on that atom. It was relaxed by DFT, at a cutoff of 570 eV throughout, and no path to it was calculated. This record's doubts don't cover that form. It counts from the lower form of the starting surface, and not from the path's own. In that form, 1 of the surface's own O has changed site. That state's energy includes this, on which the methods can differ much. Any moves count from a rebuilt surface, 0.21 eV below the prepared one in r²SCAN+rVV10, in which the Al atom has 4 F and 2 O as neighbours. An O and an F have also traded sites about 5 Å from that atom, which gives 0.05 eV of that gain.", "eV": {"r²SCAN+rVV10": -1.18, "rev-vdW-DF2": -1.07, "RPBE": -0.64, "HSE06-D3(BJ)": -1.26, "ωB97M-V": -1.15}, "agreement": "The slab's 4 methods with dispersion agree on the sign, and span 0.19 eV, or 16% of r²SCAN+rVV10's value. RPBE, without dispersion, has the same sign as r²SCAN+rVV10."}], "notes": ["Where two minima follow each other on the path, the saddle between them wasn't located. They can differ in conformation or in bonding.", "No rate is given, since the barrier or the vibrations that were calculated don't support one.", "HSE06-D3(BJ)'s values are less sure, since the program warned of saddle 2 (dispersion reference change)."], "states": {"about": "All of these are r²SCAN+rVV10's, unless a key names another method. An atom's number is its place in the cell, and a bonded neighbour is any atom within about 1.3 times the sum of the covalent radii, which at a saddle can be a mere contact. Energies count from the surface before the step, with any arriving gas far away. An imaginary wavenumber is from DFT's curvature along a direction that the optimiser's model gave, so its size is a lower limit. Stiff vibrations are the harmonic ones above 1300 cm⁻¹, of the atoms around the reacting bonds alone. A slab's gap and edges are those of the whole thin slab at its k-points, surface states and underside included, so they aren't the material's own. Where a molecule has no bound empty level, its LUMO is a state of its box. The dipole is the whole cell's, and is positive where its positive end is on top. A bond is called parted once it's over a fifth longer than at first, so its atoms can still be bonded neighbours.", "in_order": [{"state": "the surface before the step", "is": "a minimum", "bonded_neighbours_Å": {"F56": "Al30 1.64"}, "bader_charges_e": {"Al1": 2.63, "F56": -0.87}, "gap_eV": {"r²SCAN+rVV10": 4.65, "HSE06-D3(BJ)": 5.74}, "band_edges_from_the_vacuum_eV": {"r²SCAN+rVV10": {"highest_filled": -7.95, "lowest_empty": -3.31}, "HSE06-D3(BJ)": {"highest_filled": -8.81, "lowest_empty": -3.07}}, "dipole_e_Å": -0.02}, {"state": "the arriving gas", "is": "a molecule of SnC₁₀H₁₄O₄", "lengths_Å": {"Sn109–O124": 2.26, "Sn109–O130": 2.15}, "stiff_vibrations_per_cm": [1401, 1563], "bonded_neighbours_Å": {"Sn109": "O116 2.15, O130 2.15, O110 2.26, O124 2.26", "O124": "C125 1.26, Sn109 2.26", "O130": "C128 1.28, Sn109 2.15"}, "bader_charges_e": {"Sn109": 1.45, "O124": -1.24, "O130": -1.25}, "homo_lumo_gap_eV": {"r²SCAN+rVV10": 3.75, "HSE06-D3(BJ)": 4.62}}, {"state": "the path's start", "is": "a minimum", "lengths_Å": {"O124–Al1": 3.89, "Sn109–F56": 3.08, "Sn109–O124": 2.18, "Sn109–O130": 2.29}, "stiff_vibrations_per_cm": [1337, 1551], "bonded_neighbours_Å": {"Al1": "F51 1.71, F59 1.89, F38 1.89, O92 1.80, O83 1.82", "F56": "Al30 1.66", "Sn109": "O116 2.13, O124 2.18, O130 2.29", "O124": "C125 1.26, Sn109 2.18", "O130": "C128 1.32, Al21 2.05, Sn109 2.29"}, "bader_charges_e": {"Al1": 2.63, "F56": -0.88, "Sn109": 1.54, "O124": -1.23, "O130": -1.33, "sum over the atoms from the gas": 0.09}, "gap_eV": {"r²SCAN+rVV10": 3.49, "HSE06-D3(BJ)": 4.34}, "dipole_e_Å": 1.39, "other_bonds_since_the_reactants": "Al21–O130 and Al32–O110 formed, and Al1–F57 and Sn109–O110 parted"}, {"state": "saddle 1", "is": "a saddle", "energy_eV": -1.3, "lengths_Å": {"O124–Al1": 2.4, "Sn109–F56": 2.94, "Sn109–O124": 2.53, "Sn109–O130": 2.31}, "angles_deg": {"Sn109–O124–Al1": 102, "O124–Sn109–F56": 71, "O130–Sn109–F56": 140}, "imaginary_wavenumber_per_cm": 121, "stiff_vibrations_per_cm": [1322, 1516], "bonded_neighbours_Å": {"Al1": "F51 1.77, F38 1.90, F59 1.95, O83 1.84, O92 1.84, O124 2.40", "F56": "Al30 1.68", "Sn109": "O116 2.15, O130 2.31, O110 2.52, O124 2.53, F59 2.57", "O124": "C125 1.27, Al1 2.40, Sn109 2.53", "O130": "C128 1.32, Al21 2.01, Sn109 2.31"}, "bader_charges_e": {"Al1": 2.63, "F56": -0.89, "Sn109": 1.56, "O124": -1.29, "O130": -1.34}, "gap_eV": {"r²SCAN+rVV10": 3.41, "HSE06-D3(BJ)": 4.36}, "dipole_e_Å": 1.53, "other_bonds_since_the_reactants": "Al21–O130, Al30–F51, Al32–O110 and F59–Sn109 formed, and Al1–F57 parted"}, {"state": "intermediate 1", "is": "a minimum", "energy_eV": -1.58, "lengths_Å": {"O124–Al1": 1.85, "Sn109–F56": 3.28, "Sn109–O124": 3.41, "Sn109–O130": 2.25}, "other_bonds_since_the_reactants": "Al21–O130, Al30–F51, Al32–O110 and F66–Sn109 formed, and Al1–F57 parted"}, {"state": "intermediate 2", "is": "a minimum", "energy_eV": -1.47, "lengths_Å": {"O124–Al1": 1.84, "Sn109–F56": 3.11, "Sn109–O124": 3.62, "Sn109–O130": 2.64}, "other_bonds_since_the_reactants": "Al21–O130, Al30–F51, Al32–O110 and F66–Sn109 formed, and Al1–F57 parted"}, {"state": "saddle 2", "is": "a saddle", "energy_eV": 0.19, "lengths_Å": {"O124–Al1": 1.76, "Sn109–F56": 1.96, "Sn109–O124": 3.65, "Sn109–O130": 3.08}, "angles_deg": {"Sn109–O124–Al1": 107, "O124–Sn109–F56": 104, "O130–Sn109–F56": 163}, "imaginary_wavenumber_per_cm": 27, "stiff_vibrations_per_cm": [1449, 1575], "bonded_neighbours_Å": {"Al1": "O124 1.76, O92 1.76, O83 1.83, F38 1.88, F59 1.89", "F56": "Sn109 1.96", "Sn109": "F56 1.96, O116 2.15, O110 2.56", "O124": "C125 1.28, Al1 1.76", "O130": "C128 1.26, Al21 1.92"}, "bader_charges_e": {"Al1": 2.62, "F56": -0.75, "Sn109": 1.53, "O124": -1.39, "O130": -1.34}, "gap_eV": {"r²SCAN+rVV10": 3.29, "HSE06-D3(BJ)": 4.09}, "dipole_e_Å": 1.39, "other_bonds_since_the_reactants": "Al21–O130, Al30–F51 and Al32–O110 formed, and Al1–F51, Al1–F57 and Al30–F56 parted"}, {"state": "intermediate 3", "is": "a minimum", "energy_eV": -0.21, "lengths_Å": {"O124–Al1": 1.77, "Sn109–F56": 1.96, "Sn109–O124": 4.33, "Sn109–O130": 3.41}, "stiff_vibrations_per_cm": [1426, 1563], "bonded_neighbours_Å": {"Al1": "O124 1.77, O92 1.78, O83 1.85, F59 1.85, F38 1.89", "F56": "Sn109 1.96", "Sn109": "F56 1.96, O116 2.15, O110 2.37", "O124": "C125 1.29, Al1 1.77", "O130": "C128 1.26, Al21 1.91"}, "bader_charges_e": {"Al1": 2.62, "F56": -0.76, "Sn109": 1.52, "O124": -1.39, "O130": -1.34}, "gap_eV": {"r²SCAN+rVV10": 3.24, "HSE06-D3(BJ)": 4.04}, "dipole_e_Å": 1.2, "other_bonds_since_the_reactants": "Al21–O130, Al30–F51 and Al32–O110 formed, and Al1–F51 and Al30–F56 parted"}, {"state": "saddle 3", "is": "a saddle", "energy_eV": 0.21, "lengths_Å": {"O124–Al1": 1.78, "Sn109–F56": 1.96, "Sn109–O124": 4.14, "Sn109–O130": 3.21}, "angles_deg": {"Sn109–O124–Al1": 100, "O124–Sn109–F56": 168, "O130–Sn109–F56": 145}, "imaginary_wavenumber_per_cm": 66, "stiff_vibrations_per_cm": [1461, 1596], "bonded_neighbours_Å": {"Al1": "O124 1.78, O92 1.79, O83 1.84, F38 1.89, F59 1.92", "F56": "Sn109 1.96", "Sn109": "F56 1.96, O116 2.15, O110 2.33", "O124": "C125 1.27, Al1 1.78", "O130": "C128 1.27, Al21 1.87"}, "bader_charges_e": {"Al1": 2.62, "F56": -0.75, "Sn109": 1.5, "O124": -1.39, "O130": -1.36}, "gap_eV": {"r²SCAN+rVV10": 3.39, "HSE06-D3(BJ)": 4.21}, "dipole_e_Å": 1.4, "other_bonds_since_the_reactants": "Al21–O130, Al30–F51 and Al32–O110 formed, and Al1–F51, Al1–F57 and Al30–F56 parted"}, {"state": "intermediate 4", "is": "a minimum", "energy_eV": 0.19, "lengths_Å": {"O124–Al1": 1.8, "Sn109–F56": 1.96, "Sn109–O124": 4.17, "Sn109–O130": 3.24}, "other_bonds_since_the_reactants": "Al21–O130, Al30–F51 and Al32–O110 formed, and Al1–F51, Al1–F57 and Al30–F56 parted"}, {"state": "the path's end", "is": "a minimum", "energy_eV": 0.21, "lengths_Å": {"O124–Al1": 1.81, "Sn109–F56": 1.96, "Sn109–O124": 3.94, "Sn109–O130": 3.29}, "stiff_vibrations_per_cm": [1446, 1589], "bonded_neighbours_Å": {"Al1": "O124 1.81, O92 1.85, O83 1.86, F38 1.92, F59 1.93, F51 2.10", "F56": "Sn109 1.96", "Sn109": "F56 1.96, O116 2.14, O110 2.30", "O124": "C125 1.27, Al1 1.81", "O130": "C128 1.27, Al21 1.87"}, "bader_charges_e": {"Al1": 2.63, "F56": -0.76, "Sn109": 1.5, "O124": -1.39, "O130": -1.36}, "gap_eV": {"r²SCAN+rVV10": 3.48, "HSE06-D3(BJ)": 4.31}, "dipole_e_Å": 1.4, "other_bonds_since_the_reactants": "Al21–O130, Al30–F51 and Al32–O110 formed, and Al1–F51, Al1–F57 and Al30–F56 parted"}, {"state": "the surface after the step", "is": "a minimum", "lengths_Å": {"O124–Al1": 1.81}, "stiff_vibrations_per_cm": [1443, 1611], "bonded_neighbours_Å": {"O124": "C125 1.29, Al1 1.81", "O130": "C128 1.26, Al21 1.86"}, "bader_charges_e": {"Al1": 2.63, "O124": -1.4, "O130": -1.34}, "gap_eV": {"r²SCAN+rVV10": 3.73, "HSE06-D3(BJ)": 4.59}, "band_edges_from_the_vacuum_eV": {"r²SCAN+rVV10": {"highest_filled": -6.35, "lowest_empty": -2.62}, "HSE06-D3(BJ)": {"highest_filled": -6.85, "lowest_empty": -2.27}}, "dipole_e_Å": 1.13, "other_bonds_since_the_reactants": "Al21–O130 and Al30–F51 formed, and Al1–F51 and Al1–F57 parted"}, {"state": "the leaving gas", "is": "a molecule of SnC₅H₇O₂F", "lengths_Å": {"Sn109–F56": 1.96}, "bonded_neighbours_Å": {"F56": "Sn109 1.96", "Sn109": "F56 1.96, O110 2.13, O116 2.13"}, "bader_charges_e": {"F56": -0.76, "Sn109": 1.44}, "homo_lumo_gap_eV": {"r²SCAN+rVV10": 3.84, "HSE06-D3(BJ)": 4.66}}]}, "structures": {"about": "Positions in Å of the reacting groups and the atoms that hold them, with the vacuum along +z. The minima and saddles are r²SCAN+rVV10's. The slab is periodic in its plane, so two bonded atoms may be printed a cell apart.", "the path's start": "Al1 8.40 4.30 13.10; Al21 5.47 6.01 13.59; Al30 7.52 0.62 14.21; Al32 2.76 4.11 13.54; F38 10.26 4.61 13.24; F51 8.58 2.81 13.92; F56 7.56 1.23 15.76; F59 6.71 4.70 13.84; O83 7.52 3.67 11.62; O92 8.34 5.92 12.32; Sn109 5.49 3.50 16.02; O110 2.89 4.14 15.50; C111 2.08 4.50 16.43; C112 0.66 4.80 16.08; C113 2.44 4.66 17.78; C114 3.65 4.46 18.44; C115 3.73 4.75 19.91; O116 4.75 4.04 17.94; H117 0.04 4.81 16.98; H118 0.26 4.08 15.37; H119 0.61 5.79 15.62; H120 1.63 4.99 18.41; H121 4.05 3.85 20.44; H122 2.78 5.10 20.32; H123 4.50 5.50 20.07; O124 7.40 4.18 16.85; C125 7.68 5.29 17.36; C126 9.03 5.42 17.99; C127 6.84 6.43 17.35; C128 5.77 6.62 16.52; C129 4.98 7.89 16.61; O130 5.36 5.75 15.62; H131 9.01 6.05 18.88; H132 9.68 5.92 17.25; H133 9.44 4.44 18.21; H134 7.13 7.26 17.98; H135 5.61 8.73 16.89; H136 4.23 7.77 17.40; H137 4.41 8.09 15.71", "saddle 1": "Al1 8.33 4.23 13.15; Al21 5.47 6.07 13.53; Al30 7.60 0.74 14.15; Al32 2.78 4.15 13.51; F38 10.19 4.52 13.31; F51 8.51 2.56 13.73; F56 7.60 1.27 15.74; F59 6.45 4.54 13.56; O83 7.58 3.68 11.57; O92 8.31 5.92 12.44; Sn109 5.59 3.41 15.70; O110 3.17 4.08 15.52; C111 2.50 4.52 16.52; C112 1.06 4.87 16.31; C113 3.00 4.71 17.82; C114 4.26 4.44 18.37; C115 4.51 4.79 19.80; O116 5.25 3.91 17.77; H117 0.52 4.88 17.25; H118 0.60 4.17 15.62; H119 1.01 5.88 15.87; H120 2.28 5.12 18.51; H121 4.78 3.88 20.34; H122 3.66 5.27 20.28; H123 5.38 5.45 19.85; O124 7.90 4.43 15.50; C125 8.20 5.24 16.43; C126 9.55 5.14 17.03; C127 7.29 6.22 16.93; C128 6.05 6.48 16.40; C129 5.25 7.65 16.84; O130 5.47 5.70 15.50; H131 9.94 6.10 17.35; H132 10.22 4.69 16.31; H133 9.48 4.47 17.90; H134 7.66 6.89 17.69; H135 5.87 8.44 17.27; H136 4.52 7.32 17.59; H137 4.63 8.03 16.02", "saddle 2": "Al1 8.33 4.43 13.17; Al21 5.48 6.02 13.60; Al30 7.44 0.46 14.18; Al32 2.74 4.14 13.57; F38 10.21 4.51 13.10; F51 7.88 1.32 15.53; F56 5.15 0.97 15.81; F59 6.50 4.58 13.59; O83 7.63 3.64 11.67; O92 8.30 5.99 12.34; Sn109 5.15 2.93 15.97; O110 2.84 3.95 15.55; C111 2.00 4.24 16.49; C112 0.80 5.07 16.14; C113 2.14 3.85 17.82; C114 3.11 3.04 18.41; C115 2.95 2.63 19.84; O116 4.15 2.57 17.84; H117 0.13 5.16 16.99; H118 0.27 4.64 15.30; H119 1.13 6.07 15.85; H120 1.34 4.17 18.47; H121 2.87 1.54 19.88; H122 2.07 3.07 20.31; H123 3.84 2.90 20.40; O124 8.49 3.88 14.84; C125 8.45 4.17 16.09; C126 9.44 3.39 16.91; C127 7.62 5.07 16.78; C128 6.49 5.89 16.52; C129 6.04 6.78 17.64; O130 5.73 5.91 15.51; H131 9.68 3.89 17.85; H132 10.34 3.21 16.33; H133 9.00 2.42 17.13; H134 7.95 5.17 17.80; H135 6.71 6.79 18.49; H136 5.04 6.46 17.96; H137 5.92 7.79 17.26", "saddle 3": "Al1 8.25 4.35 13.22; Al21 5.48 6.01 13.60; Al30 7.61 0.60 13.90; Al32 2.73 4.16 13.50; F38 10.14 4.39 13.18; F51 8.30 2.09 14.40; F56 3.34 1.63 16.77; F59 6.35 4.45 13.53; O83 7.63 3.64 11.65; O92 8.30 5.95 12.40; Sn109 4.74 2.81 16.08; O110 2.89 4.11 15.54; C111 2.07 4.52 16.47; C112 0.70 4.96 16.06; C113 2.36 4.60 17.82; C114 3.56 4.33 18.49; C115 3.65 4.57 19.96; O116 4.62 3.89 17.94; H117 0.05 5.01 16.92; H118 0.28 4.29 15.31; H119 0.76 5.96 15.63; H120 1.56 4.96 18.44; H121 3.75 3.60 20.46; H122 2.79 5.09 20.36; H123 4.56 5.13 20.18; O124 8.22 4.75 14.95; C125 8.18 4.69 16.23; C126 9.14 3.75 16.90; C127 7.30 5.45 16.99; C128 6.11 6.07 16.57; C129 5.40 7.01 17.51; O130 5.52 5.87 15.47; H131 9.36 4.07 17.91; H132 10.04 3.65 16.31; H133 8.67 2.77 16.94; H134 7.51 5.51 18.05; H135 5.77 6.95 18.53; H136 4.32 6.84 17.46; H137 5.56 8.03 17.15", "the path's end": "Al1 8.23 4.28 13.27; Al21 5.49 6.01 13.59; Al30 7.65 0.69 13.85; Al32 2.78 4.13 13.51; F38 10.14 4.40 13.25; F51 8.35 2.33 14.05; F56 3.64 1.55 16.86; F59 6.33 4.42 13.52; O83 7.62 3.65 11.63; O92 8.30 5.92 12.43; Sn109 4.99 2.65 15.97; O110 3.15 3.97 15.55; C111 2.44 4.42 16.55; C112 1.05 4.87 16.27; C113 2.88 4.54 17.87; C114 4.14 4.28 18.41; C115 4.42 4.64 19.84; O116 5.13 3.78 17.78; H117 0.48 4.89 17.19; H118 0.57 4.21 15.55; H119 1.08 5.88 15.86; H120 2.15 4.94 18.55; H121 4.66 3.72 20.38; H122 3.58 5.14 20.32; H123 5.30 5.28 19.88; O124 8.13 4.81 15.00; C125 8.31 5.21 16.19; C126 9.60 4.85 16.84; C127 7.39 6.02 16.87; C128 6.09 6.36 16.46; C129 5.30 7.35 17.25; O130 5.50 5.85 15.45; H131 9.60 5.02 17.91; H132 10.35 5.48 16.37; H133 9.84 3.81 16.62; H134 7.71 6.41 17.83; H135 5.84 7.76 18.10; H136 4.37 6.88 17.58; H137 4.97 8.15 16.58"}, "notes_on_the_results": {"doubts": ["Off the path, the search met a minimum at -2.33 eV in r²SCAN+rVV10, in which bonds have already changed (Sn109–O124 parted). So there may be an easier way, and no value counts from it.", "Sn109–O130 parted between intermediate 1 and intermediate 2, where no saddle was located, so the saddles given are those of other parts of the step.", "In saddle 3 the molecule comes within 2.3 Å of its periodic image, so the values are those of a crowded layer.", "The highest saddle lies 0.8 eV above the top of the potential's best path. Either the potential is that far off here, or DFT has lost a lower route.", "In intermediate 2 the ligand has already passed, and Sn109 has bonded to F66 in place of F56. The path then goes on to the named atom, and any saddle on that stretch may not be needed.", "At saddle 3 none of the step's own bonds is clearly forming or breaking: each is either well beyond a bond's length or little changed by the unstable mode, in which F51 moves most. So it's either a very loose saddle or that of another motion on the way, such as a group's turning. Values that rest on it are this path's, and a better path may lie lower.", "DFT also converged a saddle 1.15 eV lower, on a proposed path that it didn't follow. That may belong to only a part of the step or lead to a poorer product, or the barrier may be that much lower.", "This path leaves the surface 2.54 eV above its lowest form, so its reaction energy, and any rise to its products, overstate what the exchange has to cost from this start."]}, "run_times": ["search for a molecule's low forms with the learned potential OrbMol-v2, 2 runs (16 to 29 atoms): 108 to 932 s each on 8 vCPUs (AMD EPYC).", "search for the step's paths with the learned potential PET-MAD and D3(BJ) (137 atoms): 6,941 s on 16 vCPUs (AMD EPYC).", "r²SCAN+rVV10 relaxation in our DFT code, with the learned potential PET-MAD choosing the steps, 15 runs (108 to 137 atoms): 50 to 246 s each on 16 vCPUs (AMD EPYC, Intel Xeon, Intel Xeon 6975P-C).", "r²SCAN+rVV10 single point in our DFT code, with a search for lower electronic states, 24 runs (108 to 137 atoms): 56 to 285 s each on 16 vCPUs (AMD EPYC, AMD EPYC 9755, Intel Xeon, Intel Xeon 6975P-C).", "r²SCAN+rVV10 relaxation of a molecule in our DFT code, with the learned potential PET-MAD choosing the steps, 2 runs (29 atoms): 73 to 370 s each on 16 vCPUs (AMD EPYC).", "r²SCAN+rVV10 single point of a molecule in our DFT code, with a search for lower electronic states, 2 runs (29 atoms): 47 s each on 16 vCPUs (AMD EPYC).", "r²SCAN+rVV10 search for saddles and their ends in our DFT code, with the learned potential PET-MAD choosing the steps, 3 runs (137 atoms): 423 to 12,825 s each on 16 vCPUs (AMD EPYC, Intel Xeon).", "r²SCAN+rVV10 relaxation of a molecule in our DFT code, with the learned potential PET-MAD choosing the steps, 2 runs (16 atoms): 53 to 56 s each on 8 vCPUs (AMD EPYC, Intel Xeon).", "r²SCAN+rVV10 single point of a molecule in our DFT code, with a search for lower electronic states, 3 runs (16 atoms): 53 to 68 s each on 8 vCPUs (AMD EPYC, Intel Xeon).", "rev-vdW-DF2 single point of a molecule in our DFT code, with a search for lower electronic states, 2 runs (29 atoms): 32 to 41 s each on 16 vCPUs (AMD EPYC).", "RPBE single point of a molecule in our DFT code, with a search for lower electronic states, 2 runs (29 atoms): 17 to 22 s each on 16 vCPUs (AMD EPYC, Intel Xeon).", "HSE06-D3(BJ) single point of a molecule in our DFT code, with a search for lower electronic states, 4 runs (16 to 29 atoms): 10 to 19 s each on one H200.", "ωB97M-V single point of a molecule in our DFT code, with a search for lower electronic states, 2 runs (16 to 29 atoms): 19 to 26 s each on one H100.", "rev-vdW-DF2 single point of a molecule in our DFT code, with a search for lower electronic states, 2 runs (16 atoms): 34 to 44 s each on 8 vCPUs (AMD EPYC).", "RPBE single point of a molecule in our DFT code, with a search for lower electronic states, 2 runs (16 atoms): 20 to 27 s each on 8 vCPUs (AMD EPYC).", "rev-vdW-DF2 single point in our DFT code, with a search for lower electronic states, 5 runs (108 to 137 atoms): 54 to 80 s each on 16 vCPUs (AMD EPYC, AMD EPYC 9755, Intel Xeon).", "RPBE single point in our DFT code, with a search for lower electronic states, 5 runs (108 to 137 atoms): 34 to 107 s each on 16 vCPUs (AMD EPYC, AMD EPYC 9755, Intel Xeon).", "HSE06-D3(BJ) single point in our DFT code, with a search for lower electronic states (108 atoms): 13 s on one H200.", "ωB97M-V single point in our DFT code, with a search for lower electronic states (108 atoms): 23 s on one H200.", "rev-vdW-DF2 single points on 6 structures in our DFT code, with a search for lower electronic states (137 atoms): 667 s on 16 vCPUs (Intel Xeon).", "RPBE single points on 6 structures in our DFT code, with a search for lower electronic states (137 atoms): 311 s on 16 vCPUs (Intel Xeon).", "HSE06-D3(BJ) single points on 6 structures in our DFT code, with a search for lower electronic states (137 atoms): 1,738 s on 16 vCPUs (Intel Xeon).", "ωB97M-V single points on 6 structures in our DFT code, with a search for lower electronic states (137 atoms): 6,371 s on 16 vCPUs (AMD EPYC).", "r²SCAN+rVV10 force constants by finite differences in our DFT code, 10 runs (29 to 137 atoms): 400 to 1,591 s each on 16 vCPUs (AMD EPYC, Intel Xeon).", "r²SCAN+rVV10 force constants by finite differences in our DFT code (16 atoms): 155 s on 8 vCPUs (AMD EPYC).", "HSE06-D3(BJ) single point in our DFT code, with a search for lower electronic states, 3 runs (108 to 137 atoms): 13 to 18 s each on one H100.", "ωB97M-V single point in our DFT code, with a search for lower electronic states, 3 runs (108 to 137 atoms): 32 to 43 s each on one H100.", "search for bound states with the learned potential PET-MAD and D3(BJ) (137 atoms): 329 s on 16 vCPUs (Intel Xeon).", "search for low forms with the learned potential PET-MAD and D3(BJ), 5 runs (104 to 121 atoms): 1,458 to 4,035 s each on 16 vCPUs (AMD EPYC, Intel Xeon).", "search for low forms with the learned potential PET-MAD and D3(BJ) (108 atoms): 3,454 s on 32 vCPUs (AMD EPYC).", "HSE06-D3(BJ) single point in our DFT code, with a search for lower electronic states (121 atoms): 476 s on 16 vCPUs (Intel Xeon).", "ωB97M-V single point in our DFT code, with a search for lower electronic states (121 atoms): 1,007 s on 16 vCPUs (Intel Xeon).", "r²SCAN+rVV10 relaxation of a molecule in our DFT code, with the learned potential OrbMol-v2 choosing the steps, 2 runs (16 to 29 atoms): 28 to 823 s each on 16 vCPUs (AMD EPYC).", "ωB97M-V single point of a molecule in our DFT code, with a search for lower electronic states, 2 runs (16 to 29 atoms): 23 to 29 s each on one H200."]}